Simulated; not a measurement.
{"formula": "SrC2", "space_group": "I4/mmm", "property": "relaxed structure and ground state", "method": {"name": "PBE", "program": "dft", "in_general": "The crystal is relaxed with density functional theory in a plane-wave PAW code, using PBE, a GGA functional, with spin. DFT starts from a learned potential's guess (PET-MAD or PET-OMat) where that lies near the starting structure, and from the starting structure too where the guess goes far. A few collinear magnetic orders are tried wherever a moment survives, and the relaxation keeps the starting symmetry unless such an order lowers it. All this is at 0 K, for perfectly ordered crystals, without zero-point energy, spin–orbit coupling, a Hubbard U or long-range dispersion forces."}, "structure": {"cell": {"a": 4.123, "c": 6.806}, "sites": [["Sr", "2a", 0, 0, 0], ["C", "4e", 0, 0, 0.4074]], "relaxed_in": "PBE", "starting_structure": "a calculated one from the Materials Project", "before_relaxation": {"space_group": "I4/mmm", "cell": {"a": 4.098, "c": 6.813}, "sites": [["Sr", "2a", 0, 0, 0], ["C", "4e", 0, 0, 0.4079]]}}, "values": {"volume_Å3_per_atom": 19.29, "density_g_per_cm3": 3.2, "formation_energy_eV_per_atom": 0.02, "band_gap_eV": 1.7, "least_direct_gap_eV": 2.48, "magnetic_order": "none"}, "notes_on_the_results": {"notes": ["Relaxed SrC₂: space group I4/mmm, 3 atoms in the primitive cell, 19.29 Å³ per atom, 3.20 g/cm³", "Neighbours: Sr has 10 C (2 at 2.77 and 8 at 2.98 Å). C has 1 C at 1.26 Å and 5 Sr (1 at 2.77 and 4 at 2.98 Å).", "Formation energy: 0.020 eV per atom, from fcc Sr (space group Fm-3m) and graphite (space group P6_3/mmc).", "Magnetism: no moments survive from a start with parallel spins.", "Band gap (PBE): 1.70 eV, indirect, from a point near k = (0.02, 0, 0.77) to the zone-boundary point k = (0.5, 0.5, 0). The least direct gap is 2.48 eV, at the zone-boundary point k = (0.5, 0.5, 0). Here k is in the reciprocal axes of the conventional cell."]}, "run_times": {"this_calculation": ["PBE single point, 2 runs (3 atoms): 2 s (144 k-points, spin-polarised) and 3 s (9×9×9 k-mesh) on 4 vCPUs (Intel Xeon).", "PBE relaxation (3 atoms, 144 k-points, 5 steps): 3 s on 4 vCPUs (Intel Xeon).", "PBE single point with band energies, 3 runs (3 atoms, 144 k-points): from 1 s (bands at 16 k-points) to 2 s (bands at 102 k-points) on 4 vCPUs (Intel Xeon), summing to 4 s.", "Together these used 48 vCPU-seconds."]}}